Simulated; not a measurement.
{"material": "amorphous LiTaO₃", "nominal_atomic_percent": {"Li": 20.0, "O": 60.0, "Ta": 20.0}, "how_its_cells_were_made": "The learned potential PET-MAD-S 1.6 cooled 6 melts of about 100 atoms (starting temperature 4300 to 4500 K) at 120 K/ps, with its pressure corrected to DFT's, to 45% of their starting temperature, and then to 300 K in a few ps. VASP, in r²SCAN+rVV10 without spin, then relaxed each glass's atoms and volume at 0 K. Springs kept the hot anions from pairing. So fast a quench leaves more disorder than a real glass has, and the composition may really crystallise or unmix.", "cell": "Number 4 of 6. One cell's values scatter about the glass's.", "atoms_in_the_cell": {"Li": 20, "O": 60, "Ta": 20}, "structure": {"method": "A learned potential's quench, last relaxed in r²SCAN+rVV10 by our DFT code.", "cubic_cell_side_angstrom": 10.751, "positions_angstrom": {"Li": [[2.25, 2.07, 6.93], [6.47, 8.93, 5.57], [4.8, 2.84, 5.07], [5.86, 7.85, 8.65], [6.8, 0.16, 1.28], [5.24, 2.38, 0.63], [2.95, 0.84, 3.63], [10.25, 4.26, 2.27], [2.92, 1.02, 0.71], [7.83, 8.11, 10.27], [9.84, 10.2, 10.68], [4.98, 6.21, 10.67], [6.5, 0.53, 4.09], [10.28, 1.72, 8.34], [1.54, 8.33, 0.79], [8.19, 5.92, 1.42], [8.54, 7.44, 7.35], [7.98, 2.46, 7.61], [2.56, 5.03, 6.79], [9.96, 9.94, 7.79]], "O": [[2.01, 7.48, 2.39], [4.9, 4.35, 6.26], [2.89, 9.69, 3.92], [10.01, 2.52, 1.33], [3.52, 5.83, 3.61], [1.52, 4.66, 2.43], [7.25, 3.92, 0.16], [10.45, 2.89, 3.91], [9.37, 5.35, 0.09], [8.17, 7.19, 2.81], [6.82, 6.44, 10.0], [1.52, 4.84, 5.25], [2.39, 1.59, 9.6], [2.02, 8.57, 8.5], [0.94, 3.97, 10.06], [10.45, 8.68, 3.7], [6.49, 6.72, 7.18], [4.53, 8.5, 1.81], [3.12, 3.63, 7.96], [5.29, 4.31, 2.24], [9.06, 4.76, 5.78], [6.57, 5.45, 4.56], [6.17, 9.56, 7.49], [3.31, 3.11, 0.98], [8.66, 0.69, 7.67], [4.21, 10.38, 9.0], [8.26, 7.63, 5.46], [6.4, 9.45, 10.26], [0.25, 0.02, 9.15], [8.36, 4.54, 2.85], [6.82, 4.03, 8.07], [4.2, 1.93, 6.54], [1.3, 5.78, 8.05], [7.44, 10.02, 2.92], [0.32, 2.69, 6.82], [3.41, 2.75, 3.85], [7.16, 2.06, 1.8], [4.82, 3.08, 9.68], [9.27, 5.9, 8.41], [6.07, 1.36, 7.94], [4.24, 7.76, 9.82], [4.97, 7.73, 4.79], [10.01, 10.64, 1.99], [9.08, 8.62, 0.73], [0.16, 9.22, 6.46], [8.08, 0.71, 10.38], [6.55, 2.48, 4.47], [10.31, 5.9, 3.82], [1.99, 7.57, 4.94], [0.67, 0.43, 4.4], [9.03, 3.07, 9.27], [2.53, 9.84, 0.06], [3.33, 5.38, 10.06], [8.54, 8.95, 8.66], [4.83, 0.47, 0.92], [2.66, 10.75, 7.06], [3.76, 6.56, 7.22], [1.11, 6.95, 10.35], [1.82, 1.27, 2.12], [5.25, 10.51, 5.31]], "Ta": [[0.97, 9.33, 4.9], [7.46, 10.43, 8.65], [5.29, 6.19, 5.97], [0.17, 1.32, 2.75], [8.89, 8.97, 2.51], [1.4, 6.17, 3.69], [5.1, 3.12, 7.84], [2.78, 3.47, 9.86], [0.1, 5.61, 9.6], [8.37, 6.14, 4.45], [7.83, 5.03, 9.39], [3.65, 8.07, 3.4], [2.78, 6.89, 8.84], [10.68, 3.86, 5.49], [6.83, 3.5, 2.99], [4.57, 9.59, 0.05], [2.07, 10.43, 8.96], [8.51, 2.45, 0.22], [3.37, 4.06, 2.63], [4.67, 0.11, 7.0]]}}, "density": {"method": "The volume that VASP's r²SCAN+rVV10 gave after the learned potential's quench.", "known_error": "It was 4% from the measured density (root mean square) in 45 oxide glasses and dense films.", "g_per_cm3": 6.3}, "thermal_conductivity": {"method": "Calculated by the harmonic theory of Allen and Feldman, in r²SCAN+rVV10 without spin, by our plane-wave PAW DFT code. That relaxed the cell's atoms again at its volume, to 0.003 eV/Å, and found its force constants by perturbation theory, at 500 eV and Γ. They were interpolated to 4×4×4 wavevectors, with the long-ranged forces of the Born charges. A mode's diffusivity sums its couplings to the others by the heat flux, and we gave that sum's delta function a Gaussian's standard deviation of 1.2 meV, which is four spacings of the lower half of the modes. The modes have Bose–Einstein statistics, and the structure is frozen at every temperature. Anharmonicity, the long free paths of sound waves, any electrons' heat and a film's interfaces are left out.", "known_error": "It usually reads low, and it failed its check on films. For about 55 bulk oxide glasses at room temperature, it gave a median 0.8 of the measured value, and 0.65 to 1.1 for eight in ten. About a quarter of those were measured as diffusivities, which we multiplied by our own heat capacities. For 19 oxide and nitride films the median was 0.8 too, but that range was 0.5 to 1.6, and it predicted the changes between one laboratory's films no better than assuming none. In–Zn and In–Ga–Zn oxides read 0.45 to 0.75, and no oxide of Hf or Zr could be checked. Other temperatures are nearly unchecked, and the cold values can be much lower still, as Si₃N₄'s was at 100 K.", "at_300_k_w_per_m_k": 0.668, "along_x_y_and_z_at_300_k_w_per_m_k": [0.675, 0.769, 0.56], "by_temperature_w_per_m_k": {"100 K": 0.328, "150 K": 0.457, "200 K": 0.551, "250 K": 0.619, "300 K": 0.668, "400 K": 0.732, "500 K": 0.768, "600 K": 0.79}}, "dielectric_response": {"method": "Perturbation theory in r²SCAN+rVV10 by our DFT code, on a shifted 2×2×2 mesh, with the ions' part from the harmonic modes at Γ. One soft mode can dominate that part in a cell.", "known_error": "These weren't themselves checked against measurements. In 356 oxide cells both constants were a median 2% above those of a method in VASP, whose static constant erred by about 25% against measured oxides. That one was 1.6 to 1.8 times too high for five of nine films with much La or Zr, and only 0.4 to 0.6 of the four highest measured constants, those of Nb₂O₅, SrTa₂O₆, LaLuO₃ and a bismuth borate.", "electronic_dielectric_constant": 3.61, "static_dielectric_constant": 16.8, "mean_born_charges_e": {"Li": 1.15, "O": -2.15, "Ta": 5.31}}, "run_times": ["r²SCAN+rVV10 relaxation, perturbation theory with a field and Allen–Feldman sums in our DFT code (100 atoms): 534 s on 16 vCPUs (AMD EPYC)."]}